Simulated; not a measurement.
{"material": "amorphous Co₆₂B₃₃W₅", "nominal_atomic_percent": {"B": 33.0, "Co": 62.0, "W": 5.0}, "how_its_cells_were_made": "The learned potential PET-OMat-S 1.0 cooled 4 melts of about 100 atoms (starting temperature 2500 to 2700 K) at 69 to 75 K/ps, with its pressure corrected to DFT's, to 45% of their starting temperature, and then to 300 K in a few ps. VASP, in r²SCAN at one k-point, with collinear spin from a ferromagnetic start, then relaxed each glass's atoms and volume at 0 K. So fast a quench leaves more disorder than a real glass has, and the composition may really crystallise or unmix.", "cell": "Number 2 of 4. One cell's values scatter about the glass's.", "atoms_in_the_cell": {"B": 33, "Co": 63, "W": 5}, "structure": {"method": "A learned potential's quench, relaxed in r²SCAN by VASP.", "cubic_cell_side_angstrom": 9.772, "positions_angstrom": {"B": [[3.55, 6.99, 1.43], [0.55, 1.66, 6.9], [0.69, 4.37, 2.16], [1.87, 0.05, 4.49], [8.52, 0.97, 0.36], [2.13, 8.49, 7.36], [7.77, 9.13, 0.38], [8.71, 5.98, 4.44], [4.0, 3.28, 2.96], [6.44, 1.68, 2.27], [5.01, 5.38, 6.02], [3.84, 5.6, 9.67], [0.87, 3.41, 3.87], [5.62, 2.91, 0.29], [8.85, 4.11, 1.18], [8.27, 7.98, 6.67], [8.64, 1.46, 3.89], [6.19, 8.69, 1.15], [4.46, 5.56, 4.23], [6.35, 8.97, 4.3], [3.71, 1.74, 6.92], [7.0, 6.29, 9.26], [0.99, 6.66, 9.47], [1.99, 0.08, 1.25], [0.91, 8.23, 8.64], [8.18, 3.39, 7.21], [2.82, 1.56, 0.4], [7.6, 6.37, 2.98], [0.11, 5.48, 8.5], [6.47, 3.11, 5.01], [6.15, 0.57, 8.03], [4.92, 1.87, 3.57], [1.41, 8.15, 3.69]], "Co": [[0.67, 5.06, 5.2], [2.53, 8.12, 5.43], [0.76, 1.5, 0.59], [0.52, 1.61, 4.84], [0.81, 6.15, 3.21], [6.39, 8.34, 8.78], [9.12, 7.92, 2.87], [4.3, 6.37, 7.69], [3.01, 5.65, 5.8], [5.67, 4.71, 9.08], [8.01, 0.36, 2.26], [0.69, 3.86, 0.03], [3.1, 6.79, 3.43], [3.56, 3.63, 0.07], [4.15, 3.76, 7.44], [2.19, 0.63, 6.36], [6.56, 6.67, 7.16], [9.58, 2.47, 2.47], [8.15, 4.61, 8.9], [8.61, 4.63, 3.07], [9.2, 2.16, 8.58], [4.45, 1.93, 1.56], [4.95, 7.35, 5.4], [5.25, 6.88, 0.39], [3.07, 9.18, 2.94], [6.5, 5.27, 4.46], [7.41, 7.41, 4.85], [6.47, 4.2, 6.73], [0.08, 7.47, 5.2], [1.1, 6.73, 7.2], [6.87, 5.09, 1.41], [6.61, 9.21, 6.33], [2.8, 1.86, 3.89], [6.75, 1.27, 4.35], [6.1, 3.43, 3.0], [9.46, 5.98, 1.02], [8.11, 0.07, 8.3], [5.64, 1.82, 6.49], [7.59, 2.71, 0.94], [0.29, 3.92, 7.3], [0.16, 9.19, 6.96], [8.77, 7.28, 8.6], [6.32, 0.76, 0.35], [2.18, 2.94, 1.86], [4.41, 1.53, 8.83], [8.47, 3.45, 5.11], [2.15, 5.49, 1.13], [2.81, 7.39, 9.15], [8.26, 1.44, 6.38], [2.58, 4.48, 3.66], [7.6, 7.37, 1.12], [4.48, 5.08, 2.02], [2.04, 2.37, 8.28], [6.8, 2.5, 8.44], [8.6, 9.44, 4.78], [0.69, 0.19, 2.81], [8.59, 5.72, 6.54], [9.71, 9.03, 0.5], [5.47, 0.02, 2.69], [4.53, 3.59, 4.99], [1.61, 7.8, 1.59], [2.28, 4.98, 8.3], [2.12, 0.05, 8.9]], "W": [[5.53, 7.32, 2.88], [2.16, 3.21, 5.91], [4.36, 0.12, 4.98], [4.06, 9.19, 0.65], [4.27, 9.13, 7.49]]}}, "density": {"method": "The volume that VASP's r²SCAN gave after the learned potential's quench.", "known_error": "Against 31 measured amorphous metals it was 3% high on average, and its root-mean-square error in a change was 9%.", "g_per_cm3": 8.88}}